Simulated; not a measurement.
{"title": "The resistivity that dilute Mo adds to Ru", "method": "Plane-wave PAW DFT in our DFT code, at 570 eV with a Fermi–Dirac smearing of 0.1 eV. In a small cell of 72 sites, r²SCAN relaxed each defect from one or more shaken starts with no symmetry, and the lowest end was searched for lower electronic and magnetic states in each functional but LAK, which is run without spin, and only where r²SCAN finds no moment. A moment that gains under 0.01 eV is dropped. That form, and up to two within 0.2 eV of it, were then relaxed with their symmetry held in a large cell of 216 sites at the crystal's own lattice, which chose between them. The resistivity is that of a lone defect in the infinite metal, to all orders in the large cell's self-consistent potential (on 4×4×4 k-points), and is averaged over its equivalent sites and orientations. One at.% is one defect for each 100 of the crystal's atoms. PBEsol, RPBE and LAK take the same structure, scaled to their own volume of the crystal. It's the cold, dilute limit, with no phonons, clusters or Kondo effect, and with no spin–orbit coupling unless that is named.", "our tests": "In our r²SCAN tests on about ten symmetric defects in six good metals, a denser mesh or a smearing of 0.04 eV changed the resistivity by at most 2%, and a cell of half the size by at most 4% (or 5% for one very weak scatterer). On 28 impurities' places, about twice as many fresh starts of the same kinds found nothing lower by more than about 0.01 eV, but other kinds of start often did. The functionals' spread is no bound on the error. Where H, B, C, N, O, F, P, S, Cl or Ar stands for a host atom, it was also searched from farther off that site. That found a lower form or pair at about one site in five, as their records say. Other guests had that search only in a few roomy hosts. About 600 of the searched sites also had a wider search in VASP, which led to a still lower form or pair at about 4% of them, so some of the rest probably have one too.", "lab check": "This method passed its lab check on elemental metals. The main method differed from the measured residual resistivities of 67 solutes and vacancies, in 12 elemental metals, by 30% on average, where our limit for passing is 35%. The 6 vacancies were off by a factor of 1.6 on average (5 too high), and the 12 solutes in cobalt by a factor of 1.6 on average (11 too low). The worst was a magnetic solute, too low by a factor of 4.9 in r²SCAN, but within a quarter in three other functionals. The main method differed from 6 less certain values, among them Ru's only two, by a factor of 2.3 on average. We found no measurement for Rh, Ir or a compound.", "host": {"formula": "Ru", "structure": "hcp", "space group": "P6_3/mmc (194)", "a, b and c in r²SCAN, Å": [2.705, 2.705, 4.264]}, "defects": [{"defect": "Mo on the Ru site", "the added resistivity in the dilute limit, in µΩ·cm per at.%, as a mean over directions": {"r²SCAN": 1.25, "PBEsol": 1.2, "RPBE": 1.24, "LAK": 1.35}, "the methods' range, as % of their mean": 12, "that resistivity along each axis, in r²SCAN": {"a": 1.34, "c": 1.07}, "that resistivity from the small cell, in r²SCAN": {"relaxed": 1.23, "with the host's atoms left on their sites": 1.18}, "the relaxed defect, in r²SCAN": {"nearest atoms' distances from it, Å (and those of their sites in the perfect crystal)": ["6 Ru at 2.65 (2.64)", "6 Ru at 2.72 (2.70)"], "largest move of a host atom, Å": 0.01, "swelling of the crystal at a fixed number of sites, Å³, from the stress": 2.0, "Bader charge, e": 0.85}, "search": {"starts": 1}}], "series": ["The resistivity of Mo in place of an atom in conductors for wiring", "The resistivity of foreign atoms on the Ru site of Ru"], "structures, in r²SCAN": {"crystal": {"primitive vectors, Å": [[2.7045, 0.0, 0.0], [-1.3523, 2.3422, 0.0], [0.0, 0.0, 4.2635]], "atoms, Å": ["Ru 0 1.5615 1.0659", "Ru 1.3523 0.7807 3.1976"], "supercell, in primitive vectors": [[3, -3, 0], [-3, -6, 0], [0, 0, -4]]}, "Mo on the Ru site": {"place in the crystal, Å": [0.0, 1.561, 1.066], "nearest atoms, from there": ["Mo 0 0 0", "Ru 0 1.571 -2.138", "Ru 0 1.571 2.138", "Ru 1.36 -0.785 -2.138", "Ru 1.36 -0.785 2.138", "Ru -1.36 -0.785 -2.138", "Ru -1.36 -0.785 2.138", "Ru 2.717 0.006 0", "Ru 1.364 2.35 0", "Ru -1.364 2.35 0", "Ru 1.353 -2.357 0", "Ru -1.353 -2.357 0", "Ru -2.717 0.006 0", "Ru 2.702 1.56 -2.131", "Ru 2.702 1.56 2.131", "Ru 0 -3.12 -2.131", "Ru 0 -3.12 2.131", "Ru -2.702 1.56 -2.131", "Ru -2.702 1.56 2.131", "Ru 0 0 4.254", "Ru 0 0 -4.254"]}}, "run_times": ["r²SCAN relaxation of the perfect crystal in our DFT code (2 atoms): 9 s on 8 vCPUs (AMD EPYC).", "r²SCAN relaxations from several starts, without symmetry, in our DFT code (72 atoms): 934 s on 16 vCPUs (AMD EPYC).", "r²SCAN search for lower electronic states in our DFT code (72 atoms): 1,180 s on 16 vCPUs (AMD EPYC).", "PBEsol stresses of the perfect crystal, for its volume, in our DFT code (2 atoms): 14 s on 8 vCPUs (AMD EPYC).", "PBEsol search for lower electronic states in our DFT code (72 atoms): 187 s on 16 vCPUs (AMD EPYC).", "RPBE stresses of the perfect crystal, for its volume, in our DFT code (2 atoms): 15 s on 8 vCPUs (AMD EPYC).", "RPBE search for lower electronic states in our DFT code (72 atoms): 264 s on 16 vCPUs (AMD EPYC).", "r²SCAN relaxation in our DFT code (216 atoms): 325 s on 16 vCPUs (AMD EPYC).", "r²SCAN residual resistivity in our DFT code, 3 runs (72 to 216 atoms): 131 to 770 s each on 16 vCPUs (AMD EPYC).", "PBEsol residual resistivity in our DFT code, in which at least one calculation stopped for want of memory: 376 s on 16 vCPUs (AMD EPYC).", "PBEsol residual resistivity in our DFT code (216 atoms): 23 s on one H200.", "RPBE residual resistivity in our DFT code, in which at least one calculation stopped for want of memory: 753 s on 16 vCPUs (AMD EPYC).", "RPBE residual resistivity in our DFT code (216 atoms): 25 s on one H200.", "LAK stresses of the perfect crystal, for its volume, in our DFT code (2 atoms): 19 s on 8 vCPUs (AMD EPYC).", "LAK residual resistivity in our DFT code, in which at least one calculation stopped for want of memory: 332 s on 16 vCPUs (AMD EPYC).", "LAK residual resistivity in our DFT code (216 atoms): 31 s on one H200.", "r²SCAN single point on the perfect supercell in our DFT code, 2 runs (72 to 216 atoms): 18 to 61 s each on 16 vCPUs (AMD EPYC).", "PBEsol single point on the perfect supercell in our DFT code (216 atoms): 57 s on 16 vCPUs (AMD EPYC).", "RPBE single point on the perfect supercell in our DFT code (216 atoms): 56 s on 16 vCPUs (AMD EPYC).", "r²SCAN stresses of the perfect crystal, for its volume, in our DFT code (2 atoms): 17 s on 8 vCPUs (AMD EPYC)."]}